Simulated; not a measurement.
{"formula": "LaBi2O4Se", "space_group": "P4/mmm", "property": "magnetic moments under pressure", "method": {"name": "r²SCAN, from cells of slightly less and more volume with the shape and atoms relaxed, at 0 K", "program": "dft", "known_error": "In our tests of r²SCAN on three strongly magnetic metals, the net moment's fall with pressure was within 12% of the measured one in two of them, but three times too small in YFe₂, and in 29 crystals whose d ln m/d ln V was 1 or more, another meta-GGA found no magnetic order in half, and typically differed by a factor of two in the rest."}, "notes": ["The values leave out spin–orbit coupling.", "The remaining notes are on the crystal's structure and ground state.", "Without a U, r²SCAN can turn an insulating oxide or halide with moments into a metal.", "r²SCAN can give a metal moments that are too large, or that the real one lacks, and can choose the wrong order."], "caution": "Some of these results are doubtful; see the notes after them.", "structure": {"cell": {"a": 3.936, "c": 9.496}, "sites": [["La", "1a", 0, 0, 0], ["Bi", "2h", 0.5, 0.5, 0.2751], ["O", "4i", 0, 0.5, 0.1607], ["Se", "1b", 0, 0, 0.5]], "relaxed_in": "r²SCAN", "starting_structure": "a calculated one from the Alexandria database"}, "values": {"log_moment_slope_with_log_volume": null, "hydrostatic_bulk_modulus_GPa": 54.3}, "ground_state": {"method": "r²SCAN", "program": "dft", "energy_above_hull_meV_per_atom": 80, "magnetic_order": "ferromagnetic", "kind_of_order_is_decided_in_this_method": false}, "notes_on_the_results": {"notes": ["With 2% less and more volume (steps of 0.02 in ln V), and the shape and atoms relaxed, in the same magnetic order, the pressure changes by +1.16 and −1.01 GPa, which is a bulk modulus of 54.3 GPa. Each 1% of volume changes a by 0.19% and c by 0.63%.", "The integral of the spin density's size, which is 0.13 μB per atom, changes by −0.86% when squeezed and by +0.05% when stretched. Those make no single slope, as where the spin state changes. The squeezed side alone gives a d ln m/d ln V of 0.43 and the stretched side 0.03, and neither counts as a result.", "The remaining notes are on the crystal's structure and ground state.", "The magnetic order is undecided, since the lowest states are too close to rank with confidence."]}, "run_times": {"this_property": ["r²SCAN relaxation in a fixed cell, 5 runs (8 atoms, 588 k-points, spin-polarised): from 14 s to 19 s (both of those: 4 steps) on 16 vCPUs, summing to 88 s."]}}